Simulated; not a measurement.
{"formula": "C8H8O6Zn", "space_group": "C2/c", "property": "effective masses", "method": {"name": "r²SCAN+rVV10 without spin–orbit coupling or phonons, as the bare bands' conductivity masses, averaged over each edge's carriers at 300 K", "program": "The DFT code and BoltzTraP2 26.3.1"}, "notes": ["A carrier's mass is the harmonic mean over directions.", "The distance to the next band is the least at one k-point, among the states within 0.1 eV of the edge.", "Values are capped at 50 mₑ. A heavier mass is only rough, and the interpolation's noise can make it far too light.", "Coordinates of k are in the reciprocal axes of the conventional cell.", "The remaining notes are on the crystal's structure and ground state.", "The gap in r²SCAN+rVV10 is typically 20 to 30% too narrow, by our tests."], "caution": "Some of these results are doubtful; see the notes after them.", "structure": {"cell": {"a": 14.663, "b": 4.924, "c": 12.029, "beta": 103.43}, "sites": [["Zn", "4e", 0, 0.0371, 0.25], ["H", "8f", 0.0578, 0.2427, 0.5846], ["H", "8f", 0.0807, 0.4061, 0.7047], ["H", "8f", 0.1103, 0.3222, 0.0785], ["H", "8f", 0.2323, -0.0036, 0.1718], ["C", "8f", 0.1105, 0.3597, 0.3955], ["C", "8f", 0.1726, 0.2951, 0.0462], ["C", "8f", 0.1822, 0.4376, 0.9492], ["C", "8f", 0.2403, 0.1093, 0.0973], ["O", "8f", 0.0575, 0.2349, 0.6672], ["O", "8f", 0.0562, 0.2512, 0.4485], ["O", "8f", 0.1059, 0.2991, 0.2903]], "relaxed_in": "r²SCAN+rVV10", "starting_structure": "a measured one from the Crystallography Open Database"}, "values": {"electron_mass_mₑ": 4.5, "electron_masses_by_direction_mₑ": {"along b": 2.1, "along a": 5.4, "normal to the ab plane": "over 50"}, "electron_density_of_states_mass_mₑ": 6.7, "effective_density_of_conduction_states_at_300_K_per_cm3": 4.3e+20, "conduction_bottom_at": "zone-boundary point k = (0.5, 0.5, −0.5)", "distance_to_the_next_conduction_band_eV": 0.0, "hole_mass_mₑ": 10, "hole_masses_by_direction_mₑ": {"along b": 4.3, "at 5° from a": 25, "at 5° from the normal to the ab plane": 44}, "hole_density_of_states_mass_mₑ": 13, "effective_density_of_valence_states_at_300_K_per_cm3": 1.1e+21, "valence_top_at": "zone-boundary point k = (0.5, 0.5, −0.5)", "distance_to_the_next_valence_band_eV": 0.0}, "ground_state": {"method": "r²SCAN+rVV10", "program": "dft", "energy_above_hull_meV_per_atom": 126, "magnetic_order": "none"}, "notes_on_the_results": {"notes": ["Electrons, whose edge lies at the zone-boundary point k = (0.5, 0.5, −0.5): 2.12 mₑ along b, 5.37 along a and 180 normal to the ab plane, with a harmonic mean of 4.52. Their density-of-states mass, with all bands and valleys, is 6.68 mₑ. At the edge's own wavevector, the next band lies 0.10 eV higher. Among the states within 0.1 eV of the edge, that vertical distance falls to zero."], "on_the_method": {"known_error": "We have no test on bands as narrow as its electrons' and holes', whose masses depend strongly on the functional, and whose real carriers often hop as small polarons."}}, "run_times": {"this_property": ["r²SCAN+rVV10 single point with band energies, 5 runs (46 atoms, 24 k-points): from 8 s (bands at 15 k-points) to 44 s (bands at 320 k-points) on 16 vCPUs (AMD EPYC), summing to 2.1 min.", "BoltzTraP2, band interpolation and Boltzmann transport (46 atoms, 9 bands, 282 irreducible k-points): 6 s on 4 vCPUs (Intel Xeon).", "Together these used 34 vCPU-minutes."]}}